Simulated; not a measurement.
{"material": "amorphous SiO₂/largely crystalline HfO₂ with an oxide layer of Lu", "family": "dipole layers between amorphous silica and largely crystalline hafnia", "design": {"dopant": "Lu", "codopant": null, "share": 50}, "added_cations_1e14_per_cm2": {"Lu": 7.26}, "method": "Learned potentials made this structure. NEP89 quenched the two films, and PET-MAD relaxed them, and then, with every mass set to 25 u, melted the middle of the stack at 5000 K, held it at 3200 K for 4.5 ps, cooled it to 1400 K in 9 ps and then to 100 K, and relaxed it. r²SCAN at 500 eV (PAW, Γ point, dipole correction) then relaxed it for up to 12 steps, towards 0.12 eV/Å. Atoms tagged 0 stayed where the potentials put them, and those tagged 2 moved as one body. The undoped stacks' and crystalline oxides' values were calculated beforehand in the DFT code, with the same PAW files. A threshold shift is the vacuum step of a blank, which is the same stack with a layer of HfO₂, less this stack's.", "check_against_measurements": "This method missed its check: for six elements, differences between mean shifts were 0.32 V off, where 0.25 was allowed and predicting no change gives 0.44. That supports a large change's direction, and not its size. The other quantities are unchecked. No measured shift was compared for Lu.", "limits": "There is no silicon channel, gate metal or fixed charge, and the layer was put at the interface by hand. The potentials have no explicit long-range electrostatics. PET-MAD's energies favour large dipoles more than r²SCAN's do, so it probably exaggerates differences between layers. The slab's free faces can set its gap. The melt's height is fixed by an assumed volume for each oxide, which the added thickness mostly repeats.", "note": "This is one small glass. Its step scatters from glass to glass by 0.6 to 1.2 V, depending on the layer, so only the mean of many is a prediction. A state's shares are as the DFT code divides it among the atoms, and another division would give other shares.", "zero_of_the_shifts": "The blank only adds HfO₂ to HfO₂, which should shift nothing, yet its vacuum step lies 0.26 ± 0.05 V from that of the stack with no layer, for an unknown cause. So the zero of these shifts is unsure by about that much, and those from the blank were mostly more negative than the measured ones. This layer's mean shift is negative from the blank and positive from the stack with no layer, so the calculation doesn't show which way it moves a threshold.", "threshold_shift_of_all_cells_V": {"mean": -0.252, "standard_error": 0.076, "cells": 128, "mean_from_the_stack_with_no_layer": 0.013}, "r2SCAN": {"vacuum_step_hafnia_less_silica_eV": -1.958, "slab_gap_eV": 3.031, "highest_filled_state_shares": {"O": 0.79, "Si": 0.02, "Hf": 0.0, "Lu": 0.19}, "lowest_empty_state_shares": {"O": 0.37, "Si": 0.0, "Hf": 0.62, "Lu": 0.01}, "threshold_shift_V": 1.504, "largest_force_left_eV_per_angstrom": 0.418, "dopants": {"Lu": {"effective_coordination_number": 4.89, "oxygen_bond_angstrom": 2.205, "share_of_its_oxygens_on_Si": 0.48, "share_of_its_oxygens_on_Hf": 0.55}}, "Si_O_Si_bridges": 41, "oxygens_on_one_Si": 15, "O_O_bonds": 0}, "structure_from_the_learned_potentials": {"cell_angstrom": [10.5, 10.5, 29.0], "elements": "O O Si Si Si O O O Si O O Si O O Si O Si O Si Si O O O O O Si O Si O O O O Si O Si Si O O Si O O O O Si O O O O O O Si O O Si O O O O O O Si O Si O Si Si O O O Si Si O O O O O O O Hf O O Hf O Hf O Hf Hf O Hf O Hf Hf O O Hf O O O Hf O O O O O O Hf O O Hf O O Hf O O Hf O Hf O Hf O Hf Hf Hf O Hf O Hf O O O Hf O O O O O O O O O Hf O O Hf Lu O Lu Lu Lu Lu O O O Lu O Lu O O O O Lu O O O", "tags": "11100011100110011011101000011110000000100010011110101111001111101011100022111121112122111221121122212221122111211111211112212211121212112211111211111111111111111111", "positions_angstrom": [[5.917, 10.381, 13.678], [8.335, 7.84, 14.072], [0.744, 6.432, 11.036], [5.177, 0.056, 6.789], [10.236, 8.836, 7.175], [8.065, 0.122, 8.488], [2.733, 9.746, 12.729], [1.598, 10.168, 10.304], [6.499, 0.825, 12.471], [1.141, 4.42, 7.569], [4.697, 5.555, 5.609], [9.722, 0.802, 12.097], [9.54, 0.876, 10.485], [2.021, 5.082, 5.204], [1.091, 3.98, 6.002], [1.378, 7.835, 11.522], [0.356, 5.377, 14.601], [6.965, 6.523, 6.752], [9.116, 10.095, 9.579], [4.782, 4.769, 9.409], [1.134, 6.261, 9.444], [5.476, 10.496, 8.352], [8.048, 6.879, 9.113], [4.266, 1.364, 6.39], [8.49, 2.088, 6.76], [3.159, 6.142, 5.734], [2.283, 10.496, 5.419], [5.183, 10.296, 9.922], [1.201, 5.172, 11.912], [1.902, 2.295, 10.456], [5.056, 6.209, 10.071], [9.384, 10.019, 6.379], [2.674, 8.983, 5.932], [4.204, 9.258, 6.51], [2.622, 1.268, 6.402], [8.585, 3.684, 6.416], [8.774, 4.814, 7.596], [2.877, 6.382, 7.322], [2.343, 0.981, 9.657], [6.706, 0.15, 6.183], [2.934, 7.616, 5.051], [1.292, 8.655, 6.764], [0.086, 9.979, 12.454], [8.154, 0.487, 6.91], [1.854, 2.555, 5.824], [8.511, 9.023, 10.618], [3.186, 4.624, 9.187], [1.256, 3.987, 14.531], [5.163, 3.588, 10.447], [9.471, 7.399, 6.982], [5.43, 3.739, 12.073], [7.084, 4.106, 5.825], [7.025, 7.216, 11.509], [5.551, 8.701, 16.775], [6.324, 0.377, 10.933], [4.692, 7.226, 12.562], [10.009, 3.853, 5.57], [5.543, 4.683, 7.972], [5.076, 8.736, 10.34], [9.598, 6.605, 11.207], [8.347, 7.42, 10.594], [4.017, 4.199, 12.817], [1.505, 9.43, 11.76], [2.164, 1.002, 7.962], [5.397, 7.359, 11.15], [2.068, 5.464, 8.385], [10.463, 2.088, 12.773], [3.879, 0.698, 10.115], [5.829, 2.262, 12.674], [8.352, 6.4, 7.615], [6.032, 5.204, 6.499], [10.206, 9.215, 8.756], [9.334, 3.374, 22.305], [1.828, 10.234, 21.686], [1.922, 1.758, 20.164], [9.954, 3.513, 18.399], [6.938, 0.336, 19.02], [1.356, 6.671, 14.51], [3.271, 8.635, 22.134], [2.735, 8.197, 20.156], [7.329, 4.696, 19.99], [1.041, 7.563, 16.354], [9.912, 8.718, 23.949], [5.818, 3.724, 20.992], [1.859, 1.639, 23.611], [3.04, 1.598, 21.948], [1.03, 3.573, 19.702], [4.973, 5.704, 21.056], [5.247, 1.355, 18.105], [4.088, 3.416, 22.101], [8.645, 1.455, 22.1], [0.488, 0.177, 20.013], [9.56, 0.381, 18.288], [6.769, 4.79, 22.845], [6.046, 10.222, 20.899], [7.124, 9.169, 16.715], [9.725, 7.068, 22.064], [7.171, 7.781, 23.876], [5.896, 6.654, 22.924], [1.728, 9.418, 15.68], [9.839, 10.209, 21.81], [1.463, 3.59, 21.811], [1.94, 8.686, 23.765], [6.932, 2.014, 21.185], [5.391, 8.073, 18.325], [0.585, 6.961, 23.524], [1.682, 6.85, 21.826], [2.132, 3.753, 17.995], [6.367, 6.576, 19.612], [2.359, 5.232, 20.051], [1.851, 5.065, 23.834], [8.385, 9.124, 18.476], [6.814, 2.259, 17.267], [2.861, 7.49, 17.362], [2.58, 3.003, 15.918], [0.817, 6.45, 18.226], [8.678, 5.278, 22.066], [4.972, 2.733, 19.522], [9.303, 5.374, 17.91], [10.23, 8.72, 19.685], [0.64, 7.006, 20.122], [2.982, 5.211, 22.125], [0.471, 3.423, 23.505], [8.113, 7.001, 18.551], [8.341, 8.577, 22.471], [9.854, 1.458, 23.793], [3.322, 9.177, 18.524], [10.052, 5.282, 20.279], [9.77, 1.778, 20.408], [7.338, 10.371, 22.469], [3.129, 5.531, 18.061], [9.875, 5.248, 23.846], [9.932, 8.664, 16.901], [5.355, 8.426, 21.687], [7.386, 6.825, 21.477], [5.122, 5.424, 18.325], [3.9, 6.801, 23.186], [4.266, 0.058, 22.372], [9.469, 4.791, 13.976], [4.582, 10.084, 16.967], [0.321, 0.079, 16.565], [4.385, 0.009, 19.631], [1.652, 10.24, 18.322], [0.646, 10.308, 23.399], [2.027, 3.292, 12.273], [7.6, 8.934, 20.361], [3.668, 10.241, 14.436], [4.208, 6.14, 14.245], [9.894, 2.622, 14.706], [8.301, 2.163, 18.74], [10.36, 5.733, 16.158], [9.339, 0.597, 15.299], [6.677, 4.679, 12.272], [7.835, 9.639, 14.632], [2.948, 1.737, 14.434], [7.649, 5.954, 13.587], [3.456, 4.958, 16.1], [0.817, 2.012, 16.263], [8.169, 0.737, 12.779], [7.924, 4.592, 16.898], [5.87, 4.194, 16.611], [6.031, 5.383, 14.896], [4.93, 8.061, 15.448], [4.32, 2.47, 16.735]]}, "structure_after_r2SCAN": {"cell_angstrom": [10.5, 10.5, 29.0], "elements": "O O Si Si Si O O O Si O O Si O O Si O Si O Si Si O O O O O Si O Si O O O O Si O Si Si O O Si O O O O Si O O O O O O Si O O Si O O O O O O Si O Si O Si Si O O O Si Si O O O O O O O Hf O O Hf O Hf O Hf Hf O Hf O Hf Hf O O Hf O O O Hf O O O O O O Hf O O Hf O O Hf O O Hf O Hf O Hf O Hf Hf Hf O Hf O Hf O O O Hf O O O O O O O O O Hf O O Hf Lu O Lu Lu Lu Lu O O O Lu O Lu O O O O Lu O O O", "tags": "11100011100110011011101000011110000000100010011110101111001111101011100022111121112122111221121122212221122111211111211112212211121212112211111211111111111111111111", "positions_angstrom": [[6.076, 10.378, 13.509], [8.606, 7.817, 13.862], [0.698, 6.466, 11.057], [5.177, 0.056, 6.789], [10.236, 8.836, 7.175], [8.065, 0.122, 8.488], [2.798, 9.762, 12.55], [1.636, 10.135, 10.195], [6.612, 0.901, 12.358], [1.141, 4.42, 7.569], [4.697, 5.555, 5.609], [9.832, 0.929, 12.002], [9.631, 0.928, 10.393], [2.021, 5.082, 5.204], [1.091, 3.98, 6.002], [1.304, 7.876, 11.493], [0.678, 5.433, 13.889], [6.965, 6.523, 6.752], [9.14, 10.124, 9.562], [4.783, 4.782, 9.384], [1.135, 6.174, 9.518], [5.476, 10.496, 8.352], [8.041, 6.918, 9.098], [4.266, 1.364, 6.39], [8.49, 2.088, 6.76], [3.159, 6.142, 5.734], [2.283, 10.496, 5.419], [5.192, 10.362, 9.905], [1.168, 5.315, 12.141], [1.871, 2.269, 10.431], [5.081, 6.244, 9.98], [9.384, 10.019, 6.379], [2.674, 8.983, 5.932], [4.204, 9.258, 6.51], [2.622, 1.268, 6.402], [8.585, 3.684, 6.416], [8.774, 4.814, 7.596], [2.877, 6.382, 7.322], [2.356, 0.982, 9.622], [6.706, 0.15, 6.183], [2.934, 7.616, 5.051], [1.292, 8.655, 6.764], [0.156, 10.078, 12.386], [8.154, 0.487, 6.91], [1.854, 2.555, 5.824], [8.548, 9.065, 10.629], [3.184, 4.63, 9.197], [1.437, 4.0, 14.319], [5.195, 3.576, 10.375], [9.471, 7.399, 6.982], [5.55, 3.775, 11.963], [7.084, 4.106, 5.825], [7.002, 7.277, 11.472], [5.788, 8.678, 16.423], [6.378, 0.478, 10.832], [4.564, 7.321, 12.375], [10.009, 3.853, 5.57], [5.543, 4.683, 7.972], [5.109, 8.803, 10.277], [9.558, 6.592, 11.181], [8.335, 7.469, 10.569], [4.148, 4.265, 12.701], [1.524, 9.46, 11.663], [2.164, 1.002, 7.962], [5.392, 7.41, 11.042], [2.068, 5.464, 8.385], [10.546, 2.191, 12.704], [3.892, 0.764, 10.122], [5.934, 2.321, 12.642], [8.352, 6.4, 7.615], [6.032, 5.204, 6.499], [10.206, 9.215, 8.756], [9.596, 3.343, 21.886], [2.09, 10.203, 21.267], [2.167, 1.732, 19.761], [10.112, 3.596, 17.965], [7.164, 0.296, 18.615], [1.839, 6.642, 14.206], [3.532, 8.604, 21.716], [3.009, 8.157, 19.761], [7.567, 4.639, 19.535], [1.287, 7.546, 15.951], [10.174, 8.687, 23.531], [6.065, 3.694, 20.568], [2.12, 1.608, 23.192], [3.301, 1.567, 21.529], [1.204, 3.544, 19.303], [5.229, 5.676, 20.637], [5.483, 1.323, 17.725], [4.349, 3.385, 21.682], [8.907, 1.424, 21.682], [0.75, 0.144, 19.608], [9.799, 0.353, 17.957], [7.031, 4.76, 22.427], [6.302, 10.163, 20.469], [7.353, 9.146, 16.348], [9.986, 7.037, 21.645], [7.433, 7.75, 23.457], [6.158, 6.624, 22.506], [1.974, 9.43, 15.339], [10.101, 10.178, 21.391], [1.725, 3.559, 21.393], [2.201, 8.655, 23.346], [7.266, 2.035, 20.686], [5.635, 8.04, 17.963], [0.847, 6.93, 23.106], [1.944, 6.819, 21.407], [2.367, 3.712, 17.645], [6.635, 6.534, 19.189], [2.58, 5.222, 19.644], [2.113, 5.034, 23.415], [8.656, 9.085, 18.053], [7.046, 2.302, 16.985], [3.067, 7.432, 17.028], [2.768, 2.996, 15.613], [0.973, 6.325, 17.769], [8.94, 5.247, 21.647], [5.163, 2.671, 19.158], [9.509, 5.381, 17.193], [10.508, 8.649, 19.278], [0.876, 6.903, 19.693], [3.244, 5.18, 21.707], [0.732, 3.392, 23.087], [8.333, 6.899, 18.03], [8.603, 8.546, 22.052], [10.116, 1.427, 23.374], [3.549, 9.144, 18.137], [10.35, 5.19, 20.002], [10.08, 1.794, 20.013], [7.6, 10.34, 22.05], [3.394, 5.488, 17.706], [10.137, 5.218, 23.427], [10.16, 8.664, 16.531], [5.617, 8.395, 21.269], [7.644, 6.789, 21.052], [5.402, 5.363, 17.934], [4.162, 6.77, 22.767], [4.528, 0.028, 21.954], [9.684, 4.792, 13.563], [4.815, 10.054, 16.605], [0.53, 0.086, 16.204], [4.616, -0.031, 19.246], [1.905, 10.217, 17.943], [0.908, 10.277, 22.98], [2.222, 3.102, 12.296], [7.867, 8.872, 19.931], [3.869, 10.271, 14.165], [4.299, 6.173, 14.035], [9.934, 2.838, 14.673], [8.516, 2.173, 18.457], [10.527, 5.916, 15.53], [9.514, 0.655, 15.052], [6.823, 4.683, 12.066], [8.095, 9.656, 14.305], [3.031, 1.788, 14.003], [7.883, 5.938, 13.368], [3.716, 4.872, 15.812], [1.034, 2.008, 16.016], [8.27, 0.837, 12.63], [8.347, 4.358, 16.044], [6.105, 4.14, 16.2], [6.212, 5.456, 14.629], [5.127, 8.029, 15.136], [4.552, 2.359, 16.292]]}, "run_times": ["melt and quench of 2 cells with the learned potential PET-MAD, 64 runs (164 atoms): 2,737 to 4,659 s each on 4 vCPUs (AMD EPYC, Intel Xeon).", "r²SCAN relaxation, 128 runs (164 atoms): 130 to 1,307 s each on 16 vCPUs (AMD EPYC, Intel Xeon).", "HSE06 single point, 4 runs (164 atoms): 473 to 563 s each on 16 vCPUs (AMD EPYC)."]}